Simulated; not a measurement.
{"formula": "NpHBr2", "space_group": "P6_3/mmc", "property": "magnetic ordering temperature, exchange couplings and magnons", "method": {"name": "r²SCAN+rVV10 fit to collinear orders' energies, with a classical Monte Carlo", "program": "The DFT code and UppASD 6.0.2", "known_error": "Our tests had too few crystals with such spins to give its error."}, "notes": ["These values belong to the calculated collinear order, which may well not be the real one, and another order would have others.", "The couplings are from the energies of collinear orders, with the relaxed crystal held. 13 runs were made, in cells of up to 32 atoms. The k-meshes have 12 to 72 points. The order's distortion, which is averaged out of the structure, is left out of these runs too. It lowers the calculated order, so the model can understate that order's stability and its ordering temperature.", "The Curie–Weiss temperature is much rougher than an ordering temperature, and can have the wrong sign where couplings compete.", "With the same couplings, quantum spins S would have mean-field and Curie–Weiss temperatures (S + 1)/S times as large as these classical ones.", "The remaining notes are on the crystal's structure and ground state.", "A partly filled 5f shell has several states in r²SCAN, and a calculation can end in one that is up to 0.1 eV per atom above the lowest, with another gap and another ranking of the magnetic orders.", "The ground state's moments on neptunium are the spins alone, without the orbital moments that spin–orbit coupling brings. The real moments on neptunium, and their order, may be quite different, or they may vanish.", "r²SCAN puts the filled 5f levels of neptunium too high and the empty ones too low, so the real gap may be much wider than r²SCAN's, as it was by 1.5 to 2 eV in our tests of three dioxides.", "With spin–orbit coupling a gap in r²SCAN+rVV10 is usually too narrow, so it needn't be nearer the real one than the gap without.", "r²SCAN+rVV10 can choose the wrong magnetic order, or give one to a crystal that really has none."], "caution": "Some of these results are doubtful; see the notes after them.", "structure": {"cell": {"a": 3.961, "c": 13.968}, "sites": [["Np", "2b", 0, 0, 0.25], ["H", "2c", "1/3", "2/3", 0.25], ["Br", "4f", "1/3", "2/3", 0.6109]], "relaxed_in": "r²SCAN+rVV10", "starting_structure": "a calculated one from the Open Quantum Materials Database"}, "values": {"neel_temperature_K": null}, "ground_state": {"method": "r²SCAN+rVV10", "program": "dft", "energy_above_hull_meV_per_atom": 6, "magnetic_order": "antiferromagnetic"}, "notes_on_the_results": {"notes": ["Because of the f moments of Np, none of the figures below is given as a value.", "They are fitted to E = −Σ J e·e over pairs of unit vectors, so a positive J favours parallel spins. There are 5 couplings, out to 8.0 Å, which take in those of longer bonds. Of the couplings, 2 are too small to tell from none, and taken as none. The fit misses the energies by 9.4 meV per spin, where those energies span 160 meV per spin. So large a misfit could hide weak couplings that matter, so the results are rough. The spins are Np 4.0 μB, by the orders' net moments. Spin–orbit coupling is left out, and the functional describes the f moments of Np badly, so what follows may be far from the truth. One of the orders lies 140 meV per spin below the calculated order.", "The chief couplings in meV, each with the first atom's number of such neighbours and how their spins lie: Np–Np +23.4 (6 at 3.96 Å, 67% opposed), −22.7 (6 at 6.86 Å, 67% opposed), −25.3 (6 at 7.92 Å, parallel).", "All of one atom's couplings add up to: Np −153 meV. In such a sum each counts as positive where it favours this order. In the model, parallel spins lie 2.5 meV per spin below this order, with the structure held.", "Cooled in UppASD, the model ends in a spiral or canted state, 150 meV per spin below this order. In that state the Np–Np pairs at 3.96 Å that are opposed in this order have a mean cosine of +0.16, and the Np–Np pairs at 7.92 Å that are parallel in this order have a mean cosine of −0.47.", "In a classical Monte Carlo (UppASD) the cooled state orders at 187 K, against 591 K in mean field. That state isn't the collinear order that was calculated. In one direction its order has next to no stiffness, since its layers or chains are hardly coupled or since couplings cancel, and a lone layer or chain of such spins never quite orders. So the Monte Carlo's figure is only an estimate: the temperature at which the order spreads across the finite sample that was simulated, or across one of its layers. Whether and where the real crystal orders would depend on its anisotropy and on quantum fluctuations, which are left out. The Curie–Weiss temperature is −573 K for these classical spins.", "The remaining notes are on the crystal's structure and ground state.", "In its magnetic order, a distortion shifts atoms by up to 0.01 Å, which is averaged out in the structure that is given."]}, "run_times": {"this_property": ["r²SCAN+rVV10 single point, 6 runs (spin-polarised): from 36 s (8 atoms, 72 k-points) to 2.8 min (16 atoms, 36 k-points) on 4 vCPUs, summing to 7.8 min.", "r²SCAN+rVV10 single point, 7 runs (spin-polarised): from 16 s (16 atoms, 36 k-points) to 1.9 min (32 atoms, 12 k-points) on 16 vCPUs, summing to 7.6 min.", "UppASD, classical Heisenberg Monte Carlo temperature scan with the model's ground state (4 spins and 36 couplings per cell, supercells of some thousands of spins): 47 s on 16 vCPUs (Intel Xeon).", "Together these used 2.8 vCPU-hours."]}}